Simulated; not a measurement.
{"title": "The residual resistivity of Ta (bcc) with C between the sites, 6.0 for each 100 of all its sites", "composition, at.%": {"Ta": 94.3, "C": 5.7}, "the perfect crystal": "Ta (bcc), Im-3m (229)", "series": ["The residual resistivity of Ta (bcc) with C between the sites", "The residual resistivity of Ta (bcc) with defects, about 6 for each 100 of all the crystal's sites", "The residual resistivity of conductors with C between the sites, about 6 for each 100 of all the crystal's sites"], "method": "The Kubo–Greenwood formula, summed by our own script on the levels and velocities of plane-wave PAW DFT in VASP 6.6.1, in r²SCAN, PBEsol and LDA, all on structures that PBEsol relaxed at 520 eV on 2×2×2 k-points. Each method has one self-consistent run on each cell, on 8 other inequivalent k-points, at 400 eV, with a Gaussian smearing of 0.1 eV and the PBE PAW datasets C and Ta. The runs have no spin, and no moments were tried. A periodic cell conducts perfectly by itself, so each one's conductivity, as a mean over directions, was summed with an added scattering rate η of 0.1 to 0.5 eV (a Lorentzian's half width), and fitted to 1/(ρ + aη) + cη. The result is the cells' mean ρ, and the extrapolation is our own. The atoms are at rest, so it leaves out phonons, as well as grain boundaries, surfaces, spin–orbit coupling and localisation beyond the cell.", "structures found by": "Three supercells of different shapes each had 200 Ta sites. In each, 12 C atoms were put at random, but at least 2.45 Å apart, on images of one place. That place is the lowest that the learned potential PET-MAD found for a lone one, by relaxing it from 3 holes and points between neighbours. Each cell was shaken and relaxed on PET-MAD, and PBEsol then relaxed its atoms and its cell. The disorder is frozen in, and wasn't annealed. We didn't calculate whether the crystal would hold so much, or would hold it in this form, so a real film may instead have other defects, clusters or a second phase.", "our tests": "We compared about 680 of our results with about 3 defects for each 100 sites, in PBEsol, with the dilute limit by another method and program, which they needn't match exactly. In hosts with ample carriers, about 530 defects with no spin gave a median of 0.99 times that limit, with four fifths between 0.78 and 1.22 times, and all between 0.3 and 2.5. Another 70 weak scatterers, whose limit is under 5 µΩ·cm, gave 0.8 to 2.3 times, and 34 that were run with spin 0.2 to 1.9. In semimetals and other hosts with few carriers, 46 gave 0.1 to 3.3 times. That leaves out the cases that we call unresolved and ten whose guests lay in another place, and no larger amount was compared. The functionals share these errors, so their spread is no bound on them.", "lab check": "This method narrowly passed its lab check on crystals. r²SCAN (or PBEsol, for three with moments) was off by a factor of 1.32 on average, where our limit for passing is 1.35, against the measured residual resistivities of 21 crystals with 2 to 26% of vacancies or solutes. It gave 0.6 to 1.3 times the measured value, but 3.5 times for one nitride whose perfect crystal is unstable. It put in the right order all ten pairs that differ only in amount, and whose measured values differ by over 20%. None had interstitials or exchanged atoms, and none was of NiAl, TiN, Ru, Mo, Rh or Ir.", "results": {"r²SCAN": {"the residual resistivity, in µΩ·cm": 31.0, "the same from each cell alone, µΩ·cm": [31.8, 30.0, 31.3], "the same from η of 0.2 to 0.6 eV, µΩ·cm": 31.9, "the same for the perfect crystal, which should give zero, µΩ·cm": 0.0, "states at the Fermi level, per eV and atom": 1.0, "the perfect crystal's states there": 1.2}, "PBEsol": {"the residual resistivity, in µΩ·cm": 29.6, "the same from each cell alone, µΩ·cm": [30.4, 28.7, 29.5], "the same from η of 0.2 to 0.6 eV, µΩ·cm": 30.4, "the same for the perfect crystal, which should give zero, µΩ·cm": 0.0, "states at the Fermi level, per eV and atom": 1.1, "the perfect crystal's states there": 1.3}, "LDA": {"the residual resistivity, in µΩ·cm": 29.2, "the same from each cell alone, µΩ·cm": [30.4, 28.4, 28.9], "the same from η of 0.2 to 0.6 eV, µΩ·cm": 30.0, "the same for the perfect crystal, which should give zero, µΩ·cm": 0.0, "states at the Fermi level, per eV and atom": 1.1, "the perfect crystal's states there": 1.3}}, "the methods' range, as % of their mean": 6, "the resistivity over the number of defects for each 100 of all the sites, µΩ·cm": {"r²SCAN": 5.2, "PBEsol": 4.9, "LDA": 4.9}, "each element's rough share of the states at the Fermi level within the atoms' spheres, in r²SCAN, %": {"Ta": 100, "C": 0}, "the relaxed cells, in PBEsol": {"density, g/cm³": 16.7, "the perfect crystal's density, g/cm³": 17.1, "swelling over the perfect crystal with as many sites, % by volume (unsure by 0.5 points or more)": 2.8, "a guest's mean number of host atoms within 1.25 times its distance from the second nearest": {"Ta": 6.0}, "the largest principal strain of any cell against the perfect crystal, at equal volumes, % (unsure by up to 2 points)": 0.9, "rms move of the atoms from their sites, Å": 0.18, "shortest and typical distance from an atom of the first element to the nearest of the second, Å": {"C–C": [2.97, 4.18], "C–Ta": [1.96, 2.05], "Ta–Ta": [2.57, 2.77]}}, "the first cell": {"vectors, Å": [[-3.31, -6.577, -13.209], [3.32, -13.132, 6.591], [-14.963, -1.636, 4.967]], "atoms, Å": [["C", -3.33, -14.78, -1.59], ["C", -16.63, -13.1, -4.85], ["C", -1.63, -9.87, -0.02], ["C", -16.61, -8.27, -4.93], ["C", -11.6, -6.58, -8.3], ["C", -6.65, -8.2, 1.64], ["C", -9.98, -9.81, -1.7], ["C", -11.57, -14.77, 6.65], ["C", -3.3, -14.74, 1.61], ["C", -5.04, -9.84, -4.9], ["C", -11.61, -8.22, 6.58], ["C", -4.98, -13.29, -6.65], ["Ta", -9.88, -19.73, -3.26], ["Ta", -8.33, -18.07, -5.01], ["Ta", -6.67, -16.47, -6.65], ["Ta", -6.72, -19.71, -3.28], ["Ta", -5.01, -18.06, -4.98], ["Ta", -3.31, -16.46, -6.57], ["Ta", -1.59, -14.9, -8.2], ["Ta", -1.75, -18.06, -4.95], ["Ta", -15.06, -14.64, -4.59], ["Ta", -13.37, -13.21, -6.63], ["Ta", -14.92, -18.11, -1.58], ["Ta", -13.27, -16.45, -3.24], ["Ta", -11.69, -14.8, -4.95], ["Ta", -10.02, -13.19, -6.68], ["Ta", -8.3, -11.5, -8.35], ["Ta", -6.61, -9.88, -9.9], ["Ta", -5.06, -8.29, -11.55], ["Ta", -13.26, -19.83, 0.09], ["Ta", -11.61, -18.08, -1.67], ["Ta", -10.06, -16.36, -3.38], ["Ta", -8.44, -14.84, -4.98], ["Ta", -7.03, -13.23, -6.67], ["Ta", -4.93, -11.62, -8.13], ["Ta", -3.26, -9.94, -9.86], ["Ta", -8.33, -17.66, -1.71], ["Ta", -6.68, -16.41, -3.43], ["Ta", -5.01, -14.81, -4.99], ["Ta", -2.94, -13.27, -6.48], ["Ta", -1.63, -11.33, -7.77], ["Ta", -5.05, -18.03, -1.67], ["Ta", -3.34, -16.37, -3.17], ["Ta", -1.56, -14.88, -4.83], ["Ta", 0.05, -16.51, -3.32], ["Ta", -16.62, -9.83, -6.5], ["Ta", -14.9, -8.26, -8.22], ["Ta", -15.0, -11.55, -4.9], ["Ta", -13.27, -10.0, -6.63], ["Ta", -11.59, -8.62, -8.31], ["Ta", -14.88, -14.81, -1.51], ["Ta", -13.26, -13.1, -3.21], ["Ta", -11.67, -11.57, -5.03], ["Ta", -9.87, -9.93, -6.67], ["Ta", -8.29, -8.23, -8.3], ["Ta", -6.73, -6.57, -9.9], ["Ta", -13.25, -16.48, 0.0], ["Ta", -11.66, -14.74, -1.65], ["Ta", -10.04, -13.11, -3.37], ["Ta", -8.31, -11.52, -5.01], ["Ta", -6.58, -9.87, -6.55], ["Ta", -5.07, -8.24, -8.2], ["Ta", -3.7, -6.62, -9.88], ["Ta", -11.59, -18.11, 1.6], ["Ta", -10.04, -16.36, -0.01], ["Ta", -8.41, -14.68, -1.69], ["Ta", -6.8, -13.13, -3.34], ["Ta", -5.01, -11.89, -4.99], ["Ta", -3.45, -9.76, -6.42], ["Ta", -16.61, -9.78, -3.32], ["Ta", -8.31, -18.04, 1.62], ["Ta", -6.73, -16.42, 0.04], ["Ta", -5.4, -14.76, -1.65], ["Ta", -3.3, -13.24, -3.15], ["Ta", -1.63, -11.47, -4.78], ["Ta", -3.34, -16.28, 0.02], ["Ta", -1.27, -14.78, -1.61], ["Ta", 0.08, -13.13, -3.32], ["Ta", 0.15, -16.49, -0.01], ["Ta", -14.56, -8.26, -4.96], ["Ta", -13.16, -6.55, -6.74], ["Ta", -14.88, -11.4, -1.52], ["Ta", -13.22, -9.88, -3.28], ["Ta", -11.62, -8.2, -5.07], ["Ta", -10.03, -6.54, -6.73], ["Ta", -13.28, -13.12, 0.02], ["Ta", -11.56, -11.4, -1.68], ["Ta", -9.96, -9.84, -3.73], ["Ta", -8.25, -8.12, -5.03], ["Ta", -6.72, -6.45, -6.65], ["Ta", -5.03, -4.89, -8.21], ["Ta", -13.24, -16.51, 3.24], ["Ta", -11.61, -14.79, 1.6], ["Ta", -10.01, -13.1, -0.01], ["Ta", -8.43, -11.39, -1.68], ["Ta", -6.63, -9.82, -3.39], ["Ta", -5.03, -7.78, -4.95], ["Ta", -3.3, -6.52, -6.64], ["Ta", -9.91, -16.47, 3.24], ["Ta", -8.35, -14.74, 1.65], ["Ta", -6.78, -13.01, 0.0], ["Ta", -5.12, -11.54, -1.72], ["Ta", -3.46, -9.84, -3.33], ["Ta", -1.67, -8.16, -4.93], ["Ta", -6.69, -16.44, 3.34], ["Ta", -5.37, -14.73, 1.65], ["Ta", -3.35, -13.22, 0.0], ["Ta", -1.61, -11.44, -1.58], ["Ta", -0.01, -9.83, -3.29], ["Ta", -1.23, -14.75, 1.64], ["Ta", 0.18, -13.07, -0.01], ["Ta", 1.82, -14.71, 1.68], ["Ta", -16.57, -6.68, -3.38], ["Ta", -14.91, -8.19, -1.66], ["Ta", -13.22, -6.53, -3.31], ["Ta", -13.32, -9.82, -0.02], ["Ta", -11.56, -8.26, -1.69], ["Ta", -9.95, -6.55, -3.37], ["Ta", -8.33, -4.89, -4.94], ["Ta", -13.25, -13.14, 3.21], ["Ta", -11.68, -11.54, 1.66], ["Ta", -10.06, -9.89, 0.33], ["Ta", -8.42, -8.24, -1.67], ["Ta", -6.7, -6.44, -3.25], ["Ta", -4.95, -4.85, -4.93], ["Ta", -11.57, -14.79, 4.6], ["Ta", -9.91, -13.11, 3.28], ["Ta", -8.3, -11.5, 1.71], ["Ta", -6.69, -9.74, 0.09], ["Ta", -5.04, -8.12, -1.69], ["Ta", -3.28, -6.49, -3.27], ["Ta", -1.61, -4.9, -4.98], ["Ta", -10.01, -16.33, 6.61], ["Ta", -8.31, -14.76, 4.96], ["Ta", -6.7, -13.06, 3.37], ["Ta", -5.05, -11.51, 1.7], ["Ta", -3.68, -9.93, -0.07], ["Ta", -1.66, -8.29, -1.58], ["Ta", -4.99, -14.75, 4.94], ["Ta", -3.3, -13.19, 3.18], ["Ta", -1.58, -11.43, 1.57], ["Ta", 0.42, -9.85, -0.01], ["Ta", -1.66, -14.77, 4.94], ["Ta", 0.07, -13.09, 3.37], ["Ta", -13.13, -13.2, 6.69], ["Ta", -14.88, -4.93, -1.66], ["Ta", -15.01, -8.18, 1.6], ["Ta", -13.32, -6.5, -0.04], ["Ta", -11.63, -4.93, -1.68], ["Ta", -13.33, -9.84, 3.18], ["Ta", -11.75, -8.12, 1.59], ["Ta", -10.04, -6.5, -0.07], ["Ta", -8.31, -4.91, -1.66], ["Ta", -6.64, -3.17, -3.4], ["Ta", -11.59, -11.51, 4.95], ["Ta", -9.98, -9.95, 3.32], ["Ta", -8.69, -8.11, 1.7], ["Ta", -6.66, -6.61, 0.05], ["Ta", -4.98, -4.88, -1.64], ["Ta", -3.25, -3.3, -3.24], ["Ta", -11.6, -14.76, 8.7], ["Ta", -10.01, -13.19, 6.66], ["Ta", -8.3, -11.5, 5.01], ["Ta", -6.65, -9.76, 3.24], ["Ta", -4.6, -8.17, 1.69], ["Ta", -3.27, -6.53, -0.04], ["Ta", -1.65, -4.94, -1.64], ["Ta", -8.33, -14.76, 8.29], ["Ta", -6.67, -13.14, 6.62], ["Ta", -4.99, -11.52, 4.96], ["Ta", -3.27, -9.96, 3.31], ["Ta", -1.6, -8.33, 1.57], ["Ta", -0.01, -6.61, -0.06], ["Ta", -3.33, -13.14, 6.57], ["Ta", -1.66, -11.5, 4.92], ["Ta", 0.04, -9.86, 3.3], ["Ta", -0.07, -13.14, 6.63], ["Ta", 1.62, -11.46, 5.05], ["Ta", -14.96, -4.9, 1.69], ["Ta", -13.38, -6.51, 3.23], ["Ta", -11.67, -4.87, 1.6], ["Ta", -9.99, -3.26, -0.02], ["Ta", -13.18, -9.77, 6.66], ["Ta", -11.61, -8.24, 4.52], ["Ta", -10.02, -6.43, 3.27], ["Ta", -8.32, -4.91, 1.58], ["Ta", -6.63, -3.29, -0.03], ["Ta", -11.6, -11.48, 8.35], ["Ta", -10.05, -9.79, 6.62], ["Ta", -8.35, -8.21, 4.92], ["Ta", -6.66, -6.62, 3.2], ["Ta", -4.94, -4.94, 1.64], ["Ta", -3.32, -3.3, 0.03], ["Ta", -1.69, -1.67, -1.54], ["Ta", -9.9, -13.1, 10.02], ["Ta", -8.32, -11.5, 8.27], ["Ta", -6.71, -9.88, 6.58], ["Ta", -5.03, -8.29, 4.87], ["Ta", -3.22, -6.54, 3.35], ["Ta", -1.6, -4.96, 1.68], ["Ta", -0.04, -3.3, 0.0], ["Ta", -1.63, -8.21, 5.0], ["Ta", 0.12, -6.5, 3.37], ["Ta", -13.26, -3.31, 3.42], ["Ta", -13.19, -6.67, 6.32], ["Ta", -11.64, -4.9, 4.9], ["Ta", -10.01, -3.32, 3.22], ["Ta", -8.28, -1.67, 1.61], ["Ta", -8.3, -4.98, 4.91], ["Ta", -6.59, -3.36, 3.22], ["Ta", -5.01, -1.66, 1.64], ["Ta", -3.34, -6.61, -13.1]]}, "run_times": ["relaxations with the learned potential PET-MAD, and not DFT, 5 runs (55 to 212 atoms): 27 to 1,410 s each on 4 vCPUs (AMD EPYC).", "PBEsol relaxation, in VASP, 8 runs (200 to 212 atoms): 633 to 4,972 s each on 32 vCPUs (AMD EPYC, Intel Xeon).", "r²SCAN single point with optical matrix elements, in VASP, 6 runs (200 to 212 atoms): 2,791 to 5,172 s each on 32 vCPUs (AMD EPYC, Intel Xeon).", "PBEsol single point with optical matrix elements, in VASP, 6 runs (200 to 212 atoms): 971 to 3,691 s each on 32 vCPUs (AMD EPYC).", "LDA single point with optical matrix elements, in VASP, 6 runs (200 to 212 atoms): 1,399 to 3,081 s each on 32 vCPUs (AMD EPYC, Intel Xeon)."]}